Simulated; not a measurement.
{"formula": "Tl4PbCl6", "space_group": "R-3c", "property": "orbital make-up of the electronic states", "method": {"name": "r²SCAN+rVV10, with Löwdin's projections of the states", "program": "our DFT code", "known_error": "In our tests on 61 crystals, our DFT code and VASP agreed within 0.05 eV on a centre and 1 point on a share nine times in ten, but another choice of orbitals often changes a share by 10 to 60% of itself, and typically moves a centre by 0.1 eV, or by 0.3 for an early metal's d and 0.7 for a metal's p."}, "notes": ["Our DFT code projects the states on free atoms' orbitals, made orthogonal by Löwdin's method, and our own script averages over energy, so counts and shares are approximate.", "A shell's centre is the mean energy of the middle 80% of its filled states, over all its element's atoms, and its marks are the means around their 10% and 90% points. Its count includes its share of the bonds, so a formally empty shell has one too.", "Energies are from the valence-band top, and states are counted down to −17 eV. A shell may have gaps between its marks, so its centre is a mean and needn't be a level. Weight in a distant band can pull a mark far out, and the centre too.", "The shares of the highest filled and the lowest empty state are means over any states that are degenerate with them. Those within 0.3 eV can differ, since a flatter band nearby can outweigh that state.", "The rest of the states lies in shells that aren't named, such as most elements' outer s, or in no orbital, as between the atoms.", "These states are calculated without spin–orbit coupling, which would split Pb 6p and Tl 6p.", "The remaining notes are on the crystal's structure and ground state.", "Without spin–orbit coupling, the gap in r²SCAN+rVV10 of a halide of Tl or Pb is typically about 10% too narrow.", "With spin–orbit coupling a gap in r²SCAN+rVV10 is usually too narrow, so it needn't be nearer the real one than the gap without."], "caution": "The crystal's structure or ground state is in some doubt; see the notes after the results.", "values": {"filled_shells": {"Tl 6s": {"electrons_per_atom": 1.9, "centre_eV": -3.36, "lower_mark_eV": -4.7, "upper_mark_eV": -0.6}, "Tl 6p": {"electrons_per_atom": 0.7, "centre_eV": null, "lower_mark_eV": null, "upper_mark_eV": -1.4}, "Pb 6s": {"electrons_per_atom": 1.9, "centre_eV": -6.01, "lower_mark_eV": -7.9, "upper_mark_eV": -0.3}, "Pb 6p": {"electrons_per_atom": 1.3, "centre_eV": null, "lower_mark_eV": null, "upper_mark_eV": -2.0}, "Cl 3p": {"electrons_per_atom": 5.4, "centre_eV": -1.97, "lower_mark_eV": -3.7, "upper_mark_eV": -0.8}}, "shares_within_0.3_eV_of_the_valence_band_top_percent": {"Cl 3p": 68, "Pb 6s": 14, "Tl 6s": 14, "Tl 6p": 3, "the rest": 1}, "shares_within_0.3_eV_of_the_conduction_band_bottom_percent": {"Tl 6p": 60, "Pb 6p": 18, "Cl 3p": 8, "Tl 6s": 1, "the rest": 13}, "shares_of_the_highest_filled_state_percent": {"Cl 3p": 68, "Tl 6s": 14, "Pb 6s": 14, "Tl 6p": 3, "the rest": 1}, "shares_of_the_lowest_empty_state_percent": {"Tl 6p": 66, "Pb 6p": 14, "Cl 3p": 7, "the rest": 14}}, "structure": {"cell": {"a": 12.336, "c": 15.294}, "sites": [["Tl", "6a", 0, 0, 0.25], ["Tl", "18e", 0.3751, 0, 0.25], ["Pb", "6b", 0, 0, 0], ["Cl", "36f", 0.0345, 0.2034, 0.391]], "relaxed_in": "r²SCAN+rVV10", "starting_structure": "a calculated one from the Alexandria database"}, "ground_state": {"method": "r²SCAN+rVV10", "program": "our DFT code", "energy_above_hull_meV_per_atom": 36, "magnetic_order": "none"}, "notes_on_the_results": {"notes": ["Part of Tl 6p lies far down, among the s bands, which pull its lower mark down to −14.4 eV, and can pull its centre too, which comes out at −4.75 eV, so neither is given as a value.", "Part of Pb 6p lies far down, among the s bands, which pull its lower mark down to −14.3 eV, and can pull its centre too, which comes out at −4.78 eV, so neither is given as a value.", "The remaining notes are on the crystal's structure and ground state.", "Another structure of this formula, one built by analogy in space group Pbam, lies 10 meV per atom below the crystal."]}, "run_times": {"this_property": ["Our DFT code, r²SCAN+rVV10 single point with density of states (22 atoms, 3×3×3 k-mesh, 7×7×7 k-mesh for the density of states): 45 s on 16 vCPUs (Intel Xeon)."]}}